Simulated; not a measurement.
{"series": "Loss of H from LaHZ2 as a radical, in the gas", "what_changes": "the ligand Z, which stays", "about": "These values are gathered from the members' own records, and the series may have further members that aren't given here. A pair of members is compared in the methods that have both. The methods disagree on it if two put it in opposite orders, each by more than any stated margin, and it's otherwise too close to tell if one is within that margin. Signs are counted likewise. A percentage is null where the mean size is within the margin. Agreement between methods doesn't show that they're right.", "quantities": [{"quantity": "the reaction's enthalpy at 298 K, in kJ/mol", "methods_and_checks": ["Single points, in Gaussian bases, on PBE0-D3(BJ) structures, with shared vibrational and spin–orbit terms. CCSD(T) is in a triple-zeta basis, with MP2's correction to quadruple zeta. A member may never have been made. The check that follows covers only the members that are marked as within it. On 30 measured transition metals' bond enthalpies (nearly all to F, Cl or methyl, and none of them to Zr or Hf), ωB97M-V is off by a mean of 18 kJ/mol (4.8%), and passes the marks that were set beforehand."], "members": [{"member": "LaCp2H (Z = Cp)", "note": "CCSD(T) is unsure for LaCp2, whose T1 diagnostic is 0.070.", "ωB97M-V": 297.8, "PBE0-D3(BJ)": 274.4, "r²SCAN-D4": 276.6, "ωB97M(2)": 285.5, "CCSD(T)": 296.5}, {"member": "LaH3 (Z = H)", "ωB97M-V": 298.8, "PBE0-D3(BJ)": 278.9, "r²SCAN-D4": 281.4, "ωB97M(2)": 285.6, "CCSD(T)": 289.4}, {"member": "LaHCl2 (Z = Cl)", "ωB97M-V": 298.7, "PBE0-D3(BJ)": 277.7, "r²SCAN-D4": 280.9, "ωB97M(2)": 284.6, "CCSD(T)": 288.1}], "agreement": {"margin": 4.0, "all methods": {"on_each_member's_sign": {"agree": 3, "disagree": 0}, "on_each_pair's_order": {"agree": 0, "disagree": 2, "too_close_to_tell": 1}}, "PBE0-D3(BJ) against ωB97M-V": {"on_each_member's_sign": {"agree": 3, "disagree": 0}, "on_each_pair's_order": {"agree": 0, "disagree": 0, "too_close_to_tell": 3}, "mean_difference": -21.4, "mean_absolute_difference_as_percent_of_the_mean_size": 7.2, "mean_absolute_difference_in_changes_between_members_as_percent_of_their_mean_size": null}, "r²SCAN-D4 against ωB97M-V": {"on_each_member's_sign": {"agree": 3, "disagree": 0}, "on_each_pair's_order": {"agree": 0, "disagree": 0, "too_close_to_tell": 3}, "mean_difference": -18.8, "mean_absolute_difference_as_percent_of_the_mean_size": 6.3, "mean_absolute_difference_in_changes_between_members_as_percent_of_their_mean_size": null}, "ωB97M(2) against ωB97M-V": {"on_each_member's_sign": {"agree": 3, "disagree": 0}, "on_each_pair's_order": {"agree": 0, "disagree": 0, "too_close_to_tell": 3}, "mean_difference": -13.2, "mean_absolute_difference_as_percent_of_the_mean_size": 4.4, "mean_absolute_difference_in_changes_between_members_as_percent_of_their_mean_size": null}, "CCSD(T) against ωB97M-V": {"on_each_member's_sign": {"agree": 3, "disagree": 0}, "on_each_pair's_order": {"agree": 0, "disagree": 0, "too_close_to_tell": 3}, "mean_difference": -7.1, "mean_absolute_difference_as_percent_of_the_mean_size": 2.4, "mean_absolute_difference_in_changes_between_members_as_percent_of_their_mean_size": null}}}, {"quantity": "the length of the bond that breaks, in Å", "methods_and_checks": ["Relaxed in PBE0-D3(BJ), in the DFT code. On 33 measured gas-phase bond lengths, PBE0-D3(BJ) is off by a mean of 0.009 Å (0.5%), and passes the marks that were set beforehand."], "members": [{"member": "LaCp2H (Z = Cp)", "PBE0-D3(BJ)": 2.107}, {"member": "LaH3 (Z = H)", "PBE0-D3(BJ)": 2.088}, {"member": "LaHCl2 (Z = Cl)", "PBE0-D3(BJ)": 2.079}]}]}